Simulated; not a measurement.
{"formula": "Fr2AgBi", "space_group": "Cmcm", "property": "electric field gradients and quadrupole couplings", "method": {"name": "r²SCAN+rVV10", "program": "dft", "known_error": "In our tests on 74 crystals, 83 quadrupole couplings of various elements lay typically 10% from the measured ones, and within 25% four times in five, though small ones can be far off."}, "notes": ["The gradients are for atoms at rest. Vzz is the tensor's principal value of largest size. A coupling is the size of eQVzz/h, for the isotope's tabulated quadrupole moment Q (Stone, IAEA, INDC(NDS)-0833, 2021, and for Bi arXiv:2503.19488). The gradients are calculated with harder PAW data than usual, which can change the gradients at elements other than Bi by about a tenth.", "Spin–orbit coupling is left out, which can move the gradients at and beside Bi. In our tests it moved some heavy elements' by next to nothing, and Bi's in Bi₂Se₃ by over half.", "The remaining notes are on the crystal's structure and ground state.", "Nearly all the compounds of Fr from which the hull is built are copies of like elements' compounds, so a missing competing phase is likelier than usual.", "With spin–orbit coupling a gap in r²SCAN+rVV10 is usually too narrow, so it needn't be nearer the real one than the gap without."], "caution": "The crystal's structure or ground state is in some doubt; see the notes after the results.", "structure": {"cell": {"a": 11.961, "b": 8.454, "c": 7.02}, "sites": [["Fr", "8g", 0.1691, 0.3356, 0.25], ["Ag", "4a", 0, 0, 0], ["Bi", "4c", 0, 0.7474, 0.25]], "relaxed_in": "r²SCAN+rVV10", "starting_structure": "a guess, made by putting other elements into another crystal's structure, with its cell estimated from like compounds, by learned potentials and a fit to DFT's volumes"}, "values": {"sites": {"Fr": {"Vzz_1e21_V_per_m2": -11.0, "asymmetry": 0.21}, "Ag": {"Vzz_1e21_V_per_m2": -18.9, "asymmetry": 0.07}, "Bi": {"Vzz_1e21_V_per_m2": -22.8, "asymmetry": 0.75, "Vzz_axis": "along a", "isotope": "209Bi", "quadrupole_coupling_size_MHz": 233, "highest_NQR_line_MHz": 36.9}}}, "ground_state": {"method": "r²SCAN+rVV10", "program": "dft", "energy_above_hull_meV_per_atom": 0, "magnetic_order": "none"}, "notes_on_the_results": {"notes": ["By Löwdin's projections, Bi's p orbital along the axis of Vzz holds 1.61 electrons, and the two across it 1.43 each on average. These counts move charge from anions to cations, so they compare only between sites with like neighbours, and to about 0.03 electron. In our tests an imbalance of under 0.2 electron followed the gradient poorly.", "The remaining notes are on the crystal's structure and ground state.", "At its size, the gap in r²SCAN+rVV10 is typically 20 to 40% too narrow, by our tests, and can be under half the real one."]}, "run_times": {"this_property": ["r²SCAN+rVV10 single point with electric field gradients (8 atoms, 128 k-points, 800 eV cutoff): 1.7 min on 4 vCPUs (Intel Xeon).", "r²SCAN+rVV10 single point (8 atoms, 128 k-points): 66 s on 4 vCPUs (Intel Xeon).", "Together these used 11 vCPU-minutes."]}}